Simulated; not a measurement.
{"formula": "RaU(PO4)2", "space_group": "C2/c", "property": "refractive index and optical absorption", "method": {"name": "r²SCAN+U by independent particles, moved to HSE06's gap, without excitons, local fields, phonons or spin–orbit coupling", "program": "dft", "known_error": "We have no test on magnets, and in our tests on 54 other crystals with direct gaps over 1.2 eV, it missed the refractive index measured below the gap by 3% on average."}, "notes": ["In a magnet one shift for all transitions is crude, and those within an ion's own shell, which colour many such crystals, are missing. Its magnetic order, with its orbitals, has less symmetry than the given structure, and so adds to any difference between polarisations. Domains, or warmth, would average that part out. With uranium, spin–orbit coupling could lower the edge by anything from almost nothing to about 1.2 eV, and no value from this spectrum is corrected for that. If p, d or f levels of uranium form a band edge, spin–orbit coupling mixes them, which can brighten a weak or forbidden transition, though not one that parity forbids, and can shrink the spread between polarisations. r²SCAN+U misplaces the f levels of uranium, so the transitions from or to them are unreliable.", "Spin–orbit coupling, which is left out, splits a partly filled f shell, and may change the gap and this spectrum markedly.", "The onsets share the error of HSE06's gap. We have no test on such magnets, and in our tests on four magnetic dioxides of actinides HSE06 missed the measured gap by 0.3 eV on average.", "Coordinates of k are in the reciprocal axes of the conventional cell.", "The remaining notes are on the crystal's structure and ground state.", "Nearly all the compounds of Ra from which the hull is built are copies of like elements' compounds, so a missing competing phase is likelier than usual.", "The ground state's moments on uranium are the spins alone, without the orbital moments that spin–orbit coupling brings. The real moments on uranium, and their order, may be quite different, or they may vanish.", "In our tests on UO₂, CeO₂ and CeF₃, the gap in r²SCAN+U was about 1 to 3 eV too narrow (against the measured gaps in Chen and Kaltsoyannis, J. Phys. Chem. C 126, 11426, 2022; Lukens et al., Chemical Science, 2023; and Itoh et al., Journal of Luminescence, 2009).", "With spin–orbit coupling a gap in r²SCAN+U is usually too narrow, so it needn't be nearer the real one than the gap without.", "r²SCAN+U can choose the wrong magnetic order, or give one to a crystal that really has none."], "caution": "The crystal's structure or ground state is in some doubt; see the notes after the results.", "values": {"refractive_index_at_long_wavelengths": 1.78, "electronic_permittivity": 3.16, "refractive_index_at_589_nm": 1.8, "refractive_index_at_589_nm_by_polarisation": {"along a": 1.78, "perpendicular to the ab plane": 1.8, "along b": 1.81}, "birefringence_at_long_wavelengths": 0.034, "birefringence_at_589_nm": 0.038, "abbe_number": 52, "onset_of_direct_absorption_at_1_per_μm_eV": 3.71, "onset_above_band_gap_eV": 0.35, "onset_of_direct_absorption_at_10_per_μm_eV": 6.2, "direct_absorption_at_589_nm_per_μm": 0, "efficiency_of_an_ideal_solar_cell_0.5_μm_thick_by_direct_absorption_percent": 0.7}, "structure": {"cell": {"a": 13.04, "b": 5.431, "c": 9.497, "beta": 102.86}, "sites": [["Ra", "4c", 0.25, 0.25, 0], ["U", "4e", 0, 0.1826, 0.25], ["P", "8f", 0.0874, 0.2606, 0.612], ["O", "8f", 0.0283, 0.1839, 0.9086], ["O", "8f", 0.1078, 0.4871, 0.1862], ["O", "8f", 0.1197, 0.2786, 0.4652], ["O", "8f", 0.1498, 0.0525, 0.7045]], "relaxed_in": "r²SCAN+U (U = 1 eV on uranium)", "starting_structure": "a guess, made by putting other elements into another crystal's structure, with its cell estimated from like compounds, by learned potentials and a fit to DFT's volumes"}, "ground_state": {"method": "r²SCAN+U", "program": "dft", "energy_above_hull_meV_per_atom": 0, "magnetic_order": "ferromagnetic", "kind_of_order_is_decided_in_this_method": false}, "notes_on_the_results": {"notes": ["Every transition is moved up by 1.53 eV, which makes the least direct gap 3.36 eV, as in HSE06. That is also its band gap.", "The transition across r²SCAN+U's least direct gap, at the zone-boundary point k = (1, 0, 0), is forbidden or nearly so: its Kane energy 2|p|²/m is under 0.01 eV. No transition at that point up to 3.0 eV higher has a mean Kane energy of 1 eV.", "Direct absorption that is under 1 per μm, but can still matter in a thick piece, begins at the least direct gap of 3.36 eV.", "Some polarisation reaches 1 per μm at 3.44 eV, and each has done so by 3.75 eV. But they don't all reach it at once until 5.28 eV.", "Up to 10 eV, the mean ε₂, smoothed by 0.1 eV, has peaks of 1.6 at 6.7 eV and 0.93 at 7.7 eV.", "The remaining notes are on the crystal's structure and ground state.", "The magnetic order is undecided, since the lowest states are too close to rank with confidence.", "An order of the f orbitals shifts atoms by up to 0.03 Å, which is averaged out in the structure that is given."]}, "run_times": {"this_property": ["HSE06 single point with band energies, 2 runs (24 atoms, 24 k-points, bands at 3 k-points, spin-polarised): 8.3 to 10 min each on 32 vCPUs (Intel Xeon).", "PBEsol+U single point, 2 runs (24 atoms, 9 k-points, spin-polarised): 42 s to 2.6 min each on 4 vCPUs (Intel Xeon).", "PBEsol+U search for the lowest filling of the orbitals (24 atoms, 9 k-points, spin-polarised, light settings): 3.0 min on 4 vCPUs (Intel Xeon).", "r²SCAN+U single point with independent-particle optics, 2 runs (24 atoms, 120 k-points, spin-polarised): 3.9 min (1 k-point for the optics, 69 empty bands) and 31 min (105 empty bands, k·p interpolation between the k-points) on 16 vCPUs (Intel Xeon).", "Together these used 20 vCPU-hours."]}}